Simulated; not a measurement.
{"formula": "PdAgAuSn2", "space_group": "P4/nmm", "property": "Bader charges", "method": {"name": "r²SCAN, with Bader's analysis of the density", "program": "our DFT code", "known_error": "In our tests on over 100 crystals, our DFT code's and VASP's mean charges of an element differed by 0.01 e in the median, and by about 0.3 e at most, in perchlorates, where our DFT code's match a calculation with all the electrons."}, "notes": ["Sites are numbered by element in the order of the structure's list, and are given only where an element's atoms differ by 0.05 e or more.", "A Bader charge is not an oxidation state: in a salt it's usually smaller, and in an alloy it also counts how the atoms share the space.", "Our own script averages the atoms' charges, and gives any maximum of the density on a bond between two like atoms of a non-metal or metalloid to those atoms.", "Electrons between the atoms, as in an electride, count as an atom's unless the density has a maximum there.", "The values leave out spin–orbit coupling."], "structure": {"origin_choice": 2, "cell": {"a": 3.878, "c": 13.419}, "sites": [["Pd", "2c", 0.25, 0.25, 0.4274], ["Ag", "2a", 0.75, 0.25, 0], ["Au", "2c", 0.25, 0.25, 0.8373], ["Sn", "2c", 0.25, 0.25, 0.2184], ["Sn", "2c", 0.25, 0.25, 0.6268]], "relaxed_in": "r²SCAN", "starting_structure": "a calculated one from the Alexandria database"}, "values": {"mean_charges_e": {"Pd": -0.55, "Ag": 0.06, "Au": -0.75, "Sn": 0.62}, "charges_of_unlike_sites_e": {"Sn1": 0.68, "Sn2": 0.55}, "mean_basin_volumes_Å3": {"Pd": 20.7, "Ag": 17.6, "Au": 22.1, "Sn": 20.2}}, "ground_state": {"method": "r²SCAN", "program": "our DFT code", "energy_above_hull_meV_per_atom": 115, "magnetic_order": "none"}, "run_times": {"this_property": ["Our DFT code, r²SCAN single point with Bader charges (10 atoms, 486 k-points): 67 s on 4 vCPUs (Intel Xeon)."]}}